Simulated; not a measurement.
{"formula": "Li8N2Te", "space_group": "I4_1md", "property": "Seebeck coefficient against doping and temperature", "of": {"carriers": "electrons"}, "method": {"name": "Boltzmann equation at a constant relaxation time, on HSE06's bands with spin–orbit coupling, as our own script fitted them to its levels and r²SCAN's", "program": "The DFT code and BoltzTraP2 26.3.1", "known_error": "In our only tests with gaps over 1 eV in r²SCAN, on three oxides and TiCoSb, whose gaps reach 2.2 eV, it fell short of all 14 measured coefficients, typically by a third."}, "notes": ["BoltzTraP2 interpolated the bands from 217 k-points that symmetry leaves distinct, and misses further points near the edges by about 2 meV.", "Each mass is that of one parabolic band with as many electrons and the same conductivity or Seebeck coefficient.", "The values without an axis are for grains of all orientations side by side.", "While one sign of carrier conducts, the coefficient depends on how the relaxation time changes with energy, and not on its length. The second set of values has scattering in proportion to the density of states, which in doped crystals missed measurements by more, nearly always falling short, and sometimes had the wrong sign.", "The highest power factor is sought among the dopings of 10¹⁷ to 10²¹ per cm³ that give the coefficient the carriers' own sign, and leave the Fermi level within 0.5 eV of the gap.", "Doping only moves the Fermi level in the static crystal's bands, which is crude at 10²¹ per cm³. Phonon drag and polarons are left out, and whether the crystal can be so doped or so heated isn't calculated.", "The remaining notes are on the crystal's structure and ground state.", "The gap in r²SCAN is typically 20 to 30% too narrow, by our tests."], "values": {"net_doping_per_cm3": [1e+18, 1e+19, 1e+20, 1e+21], "seebeck_coefficient_microvolt_per_K": {"300 K": [-591, -393, -202, -57], "600 K": [-674, -476, -280, -104], "900 K": [-719, -521, -324, -136]}, "seebeck_coefficient_with_scattering_by_density_of_states_microvolt_per_K": {"300 K": [-544, -347, -161, -23], "600 K": [-626, -428, -233, -55], "900 K": [-670, -472, -275, -87]}, "seebeck_coefficient_by_axis_microvolt_per_K": {"a": {"300 K": [-593, -396, -205, -54], "600 K": [-673, -475, -279, -97], "900 K": [-715, -517, -319, -129]}, "c": {"300 K": [-576, -378, -187, -80], "600 K": [-681, -483, -290, -140], "900 K": [-745, -547, -351, -172]}}, "conductivity_over_relaxation_time_1e18_per_ohm_m_s": {"300 K": [0.055, 0.55, 5.4, 45], "600 K": [0.048, 0.48, 4.7, 39], "900 K": [0.04, 0.4, 4.0, 34]}, "conductivity_over_relaxation_time_by_axis_1e18_per_ohm_m_s": {"a": {"300 K": [0.07, 0.7, 6.9, 59], "600 K": [0.062, 0.62, 6.1, 50], "900 K": [0.051, 0.51, 5.0, 42]}, "c": {"300 K": [0.024, 0.24, 2.3, 16], "600 K": [0.02, 0.2, 1.9, 18], "900 K": [0.018, 0.18, 1.8, 17]}}, "fermi_level_above_the_conduction_band_bottom_eV": {"300 K": [-0.12, -0.06, 0.01, 0.15], "600 K": [-0.29, -0.17, -0.04, 0.13], "900 K": [-0.48, -0.3, -0.12, 0.1]}, "conductivity_mass_in_electron_masses": {"300 K": [0.51, 0.51, 0.53, 0.63], "600 K": [0.59, 0.59, 0.6, 0.72], "900 K": [0.7, 0.7, 0.71, 0.84]}, "seebeck_mass_in_electron_masses": {"300 K": [2.1, 2.1, 2.1, 1.9], "600 K": [2.0, 2.0, 2.0, 1.9], "900 K": [1.9, 1.9, 1.9, 1.8]}, "highest_power_factor_over_relaxation_time_1e10_W_per_m_K2_s": {"300 K": 24, "600 K": 51, "900 K": 67}, "doping_at_that_power_factor_per_cm3": {"300 K": 2e+20, "600 K": 4e+20, "900 K": 6e+20}, "seebeck_coefficient_at_that_power_factor_microvolt_per_K": {"300 K": -148, "600 K": -163, "900 K": -178}, "gap_of_these_bands_eV": 3.32}, "structure": {"cell": {"a": 7.167, "c": 10.191}, "sites": [["Li", "4a", 0, 0, 0], ["Li", "4a", 0, 0, 0.4178], ["Li", "8b", 0, 0.1542, 0.1845], ["Li", "16c", 0.1861, 0.2456, 0.5476], ["N", "8b", 0, 0.269, 0.3759], ["Te", "4a", 0, 0, 0.7296]], "relaxed_in": "r²SCAN", "starting_structure": "a calculated one from the Materials Project"}, "ground_state": {"method": "r²SCAN", "program": "dft", "energy_above_hull_meV_per_atom": 0, "magnetic_order": "none"}, "notes_on_the_results": {"notes": ["The bands are r²SCAN's, corrected by a fit to HSE06's own levels at 39 k-points. Near the edges the fit misses a point that is left out of it by about 5 meV, on average.", "The bands have a gap of 3.32 eV, against a gap of 2.93 eV in r²SCAN with spin–orbit coupling.", "Within 0.3 eV of their bottom, the conduction bands have minima at the zone-boundary point k = (0.5, 0, 0.5) (4 valleys), at Γ (one valley, 0.10 eV higher), at a point near k = (0, 0, 0.72) (2 valleys, 0.14 eV higher) and at the zone-boundary point k = (0.5, 0.5, 0.5) (2 valleys, 0.28 eV higher). Here k is in the reciprocal axes of the conventional cell. Valleys with a barrier of under 15 meV between them count as one."]}, "run_times": {"this_property": ["r²SCAN+SOC single point with band energies, 5 runs (22 atoms, 75 k-points): from 12 s (bands at 5 k-points) to 83 s (bands at 125 k-points) on 16 vCPUs, summing to 3.2 min.", "Gaussian-process model of a hybrid's correction to the bands, 3 runs: 2 to 4 s each on 4 vCPUs (AMD EPYC), summing to 9 s.", "HSE06+SOC single point with band energies, 2 runs (22 atoms, 16 k-points, light settings): 2.8 min (bands at 15 k-points) and 3.0 min (bands at 19 k-points) on 16 vCPUs (AMD EPYC).", "BoltzTraP2, band interpolation and Boltzmann transport (22 atoms, 28 bands, 217 irreducible k-points): 14 s on 4 vCPUs (AMD EPYC).", "BoltzTraP2, band interpolation and search for valleys (22 atoms, 28 bands, 217 irreducible k-points): 2 s on 4 vCPUs (AMD EPYC).", "Together these used 2.4 vCPU-hours."]}}